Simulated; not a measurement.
{"formula": "CuZn2", "space_group": "Cmcm", "property": "Bader charges", "method": {"name": "r²SCAN, with Bader's analysis of the density", "program": "our DFT code", "known_error": "In our tests on over 100 crystals, our DFT code's and VASP's mean charges of an element differed by 0.01 e in the median, and by about 0.3 e at most, in perchlorates, where our DFT code's match a calculation with all the electrons."}, "notes": ["A Bader charge is not an oxidation state: in a salt it's usually smaller, and in an alloy it also counts how the atoms share the space.", "Our own script averages the atoms' charges, and gives any maximum of the density on a bond between two like atoms of a non-metal or metalloid to those atoms.", "Electrons between the atoms, as in an electride, count as an atom's unless the density has a maximum there."], "structure": {"cell": {"a": 8.004, "b": 4.542, "c": 4.258}, "sites": [["Cu", "4c", 0, 0.1697, 0.25], ["Zn", "8g", 0.1632, 0.6758, 0.25]], "relaxed_in": "r²SCAN", "starting_structure": "a calculated one from the Open Quantum Materials Database"}, "values": {"mean_charges_e": {"Cu": -0.18, "Zn": 0.09}, "mean_basin_volumes_Å3": {"Cu": 13.0, "Zn": 12.9}}, "ground_state": {"method": "r²SCAN", "program": "our DFT code", "energy_above_hull_meV_per_atom": 26, "magnetic_order": "none"}, "run_times": {"this_property": ["Our DFT code, r²SCAN single point with Bader charges (6 atoms, 1,152 k-points): 22 s on 4 vCPUs (AMD EPYC)."]}}